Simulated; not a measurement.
{"formula": "SrHfS3", "space_group": "C2/m", "property": "electric field gradients and quadrupole couplings", "method": {"name": "r²SCAN+rVV10", "program": "dft", "known_error": "In our tests on 74 crystals, 83 quadrupole couplings of various elements lay typically 10% from the measured ones, and within 25% four times in five, though small ones can be far off."}, "notes": ["The gradients are for atoms at rest. Vzz is the tensor's principal value of largest size. A coupling is the size of eQVzz/h, for the isotope's tabulated quadrupole moment Q (Stone, IAEA, INDC(NDS)-0833, 2021). A site's number counts its element's sites in the structure's order.", "Spin–orbit coupling is left out, which can move the gradients at and beside Hf. In our tests it moved some heavy elements' by next to nothing, and Bi's in Bi₂Se₃ by over half.", "The remaining notes are on the crystal's structure and ground state.", "The gap in r²SCAN+rVV10 is typically 20 to 30% too narrow, by our tests."], "caution": "Some of these results are doubtful; see the notes after them.", "values": {"sites": {"Sr": {"Vzz_1e21_V_per_m2": -2.51, "asymmetry": 0.52, "isotope": "87Sr", "quadrupole_coupling_size_MHz": 18.5, "highest_NQR_line_MHz": 3.02}, "Hf": {"Vzz_1e21_V_per_m2": -3.69, "asymmetry": 0.81, "isotope": "177Hf", "quadrupole_coupling_size_MHz": 300, "highest_NQR_line_MHz": 59.8}, "S1": {"Vzz_1e21_V_per_m2": 0.94, "asymmetry": 0.91, "Vzz_axis": "along b", "isotope": "33S", "quadrupole_coupling_size_MHz": 1.58, "highest_NQR_line_MHz": 0.893}, "S2": {"Vzz_1e21_V_per_m2": -3.62, "asymmetry": 0.59, "Vzz_axis": "at 75° to its shortest bond (to Hf)", "isotope": "33S", "quadrupole_coupling_size_MHz": 6.07, "highest_NQR_line_MHz": 3.21}, "S3": {"Vzz_1e21_V_per_m2": 2.42, "asymmetry": 0.52, "Vzz_axis": "at 66° to its shortest bond (to Hf)", "isotope": "33S", "quadrupole_coupling_size_MHz": 4.06, "highest_NQR_line_MHz": 2.12}}}, "structure": {"cell": {"a": 13.121, "b": 3.737, "c": 10.423, "beta": 109.43}, "sites": [["Sr", "4i", 0.0477, 0, 0.3584], ["Hf", "4i", 0.2505, 0, 0.1637], ["S", "4i", 0.1413, 0, 0.9015], ["S", "4i", 0.3711, 0, 0.8057], ["S", "4i", 0.3722, 0, 0.3993]], "relaxed_in": "r²SCAN+rVV10", "starting_structure": "a calculated one from the Alexandria database"}, "ground_state": {"method": "r²SCAN+rVV10", "program": "dft", "energy_above_hull_meV_per_atom": 92, "magnetic_order": "none"}, "notes_on_the_results": {"notes": ["By Löwdin's projections, S1's p orbital along the axis of Vzz holds 1.55 electrons, and the two across it 1.57 each on average; S2's p orbital along the axis of Vzz holds 1.64 electrons, and the two across it 1.55 each on average; S3's p orbital along the axis of Vzz holds 1.58 electrons, and the two across it 1.59 each on average. These counts move charge from anions to cations, so they compare only between sites with like neighbours, and to about 0.03 electron. In our tests an imbalance of under 0.2 electron followed the gradient poorly.", "Where the asymmetry is near 1, Vzz's sign and axis say little.", "The remaining notes are on the crystal's structure and ground state.", "The crystal lies 92 meV per atom above another structure of this formula, one from OQMD in space group Pnma."]}, "run_times": {"this_property": ["r²SCAN+rVV10 single point with electric field gradients (10 atoms, 180 k-points): 6 s on 16 vCPUs (AMD EPYC).", "r²SCAN+rVV10 single point (10 atoms, 180 k-points): 6 s on 16 vCPUs (AMD EPYC).", "Together these used 3.2 vCPU-minutes."]}}